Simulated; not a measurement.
{"formula": "Sr2Au2Sn", "space_group": "Immm", "property": "Mössbauer parameters", "of": {"nucleus": "197Au"}, "method": {"name": "r²SCAN", "program": "dft", "known_error": "Those of linear gold(I) were 11 to 38% too small, and those of square-planar gold(III) up to 1.9 mm/s off, most of all where the measured one is near zero."}, "notes": ["Spin–orbit coupling is left out, which can move the gradients at and beside Au and Sn. In our tests it moved some heavy elements' by next to nothing, and Bi's in Bi₂Se₃ by over half.", "The line was fitted to shifts from −1.47 to +2.45 mm/s, so one outside that range may be further off."], "structure": {"cell": {"a": 4.65, "b": 6.484, "c": 9.106}, "sites": [["Sr", "4i", 0, 0, 0.2949], ["Au", "4g", 0, 0.2833, 0], ["Sn", "2b", 0, 0.5, 0.5]], "relaxed_in": "r²SCAN", "starting_structure": "a calculated one from the Alexandria database"}, "values": {"sites": {"Au": {"isomer_shift_mm_per_s": null, "quadrupole_splitting_mm_per_s": 3.97, "Vzz_1e21_V_per_m2": 37.3, "asymmetry": 0.13, "Vzz_axis": "along c"}}}, "ground_state": {"method": "r²SCAN", "program": "dft", "energy_above_hull_meV_per_atom": 14, "magnetic_order": "none"}, "notes_on_the_results": {"notes": ["The parameters are for atoms at rest. Velocities are for the γ ray of 77.3 keV. The splitting has the sign of eQVzz, for the ground level's tabulated quadrupole moment Q of +547 mb (Stone, IAEA, INDC(NDS)-0833, 2021).", "At Au the isomer shift comes out as +5.41 mm/s.", "By Löwdin's projections in the DFT code, Au's d orbitals hold 9.69 electrons, and dxy + dx²−y² − (dxz + dyz)/2 − dz² is 0.00, with z along the axis of Vzz. These counts move charge from anions to cations, so they compare only between sites with like neighbours, and to about 0.03 electron. A positive imbalance makes Vzz more positive, but uneven p orbitals, which aren't counted, often outweigh it.", "The isomer shift is against a source in Pt, from the density at the nucleus by a straight line that is fitted to the measured shifts of 12 sites. It misses those by nearly a fifth of their range, so the shift isn't given as a value."]}, "run_times": {"this_property": ["r²SCAN single point with electric field gradients (5 atoms, 3,200 k-points): 1.7 min on 4 vCPUs (Intel Xeon).", "r²SCAN single point with electric field gradients on a coarser k-mesh as a check (5 atoms, 1,536 k-points): 31 s on 4 vCPUs (Intel Xeon).", "r²SCAN single point (5 atoms, 768 k-points): 23 s on 4 vCPUs (AMD EPYC).", "Together these used 10 vCPU-minutes."]}}